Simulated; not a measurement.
{"formula": "K2Li2UTe4", "space_group": "C2/m", "property": "effective masses", "method": {"name": "r²SCAN+rVV10 without spin–orbit coupling or phonons, as the bare bands' conductivity masses, averaged over each edge's carriers at 300 K", "program": "The DFT code and BoltzTraP2 26.3.1"}, "notes": ["A carrier's mass is the harmonic mean over directions.", "The distance to the next band is the least at one k-point, among the states within 0.1 eV of the edge.", "The masses are averaged over magnetic domains.", "The moments are held in their order, which a real crystal may have lost at 300 K. Another order, even of nearly the same energy, can halve or double a heavy mass.", "In reality an actinide's 5f bands are much changed by spin–orbit coupling and by correlation, which are left out, so the figures for any edge that is made of them are only a rough guide.", "The remaining notes are on the crystal's structure and ground state.", "A partly filled 5f shell has several states in r²SCAN, and a calculation can end in one that is up to 0.1 eV per atom above the lowest, with another gap and another ranking of the magnetic orders.", "The ground state's moments on uranium are the spins alone, without the orbital moments that spin–orbit coupling brings. The real moments on uranium, and their order, may be quite different, or they may vanish.", "With moments on an open 5f shell, the gap in r²SCAN+rVV10 was typically one to two thirds of HSE06's in our tests, both without spin–orbit coupling, which may narrow them.", "With spin–orbit coupling a gap in r²SCAN+rVV10 is usually too narrow, so it needn't be nearer the real one than the gap without.", "r²SCAN+rVV10 can choose the wrong magnetic order, or give one to a crystal that really has none."], "caution": "Some of these results are doubtful; see the notes after them.", "structure": {"cell": {"a": 16.342, "b": 4.535, "c": 8.254, "beta": 110.64}, "sites": [["K", "4i", 0.1361, 0, 0.5641], ["Li", "4i", 0.3172, 0, 0.0093], ["U", "2a", 0, 0, 0], ["Te", "4i", 0.1986, 0, 0.1875], ["Te", "4i", 0.4855, 0, 0.2436]], "relaxed_in": "r²SCAN+rVV10", "starting_structure": "a calculated one from the Alexandria database"}, "values": {"electron_mass_mₑ": 5.5, "electron_masses_by_direction_mₑ": {"at 3° from a": 2.4, "at 3° from the normal to the ab plane": 15, "along b": 16}, "electron_density_of_states_mass_mₑ": 6.9, "effective_density_of_conduction_states_at_300_K_per_cm3": 4.6e+20, "distance_to_the_next_conduction_band_of_its_spin_eV": 0.02, "hole_mass_mₑ": 3.1, "hole_masses_by_direction_mₑ": {"along b": 1.2, "at 13° from c": 12, "at 13° from the normal to the bc plane": 29}, "hole_density_of_states_mass_mₑ": 5.8, "effective_density_of_valence_states_at_300_K_per_cm3": 3.5e+20, "distance_to_the_next_valence_band_of_its_spin_eV": 0.05}, "ground_state": {"method": "r²SCAN+rVV10", "program": "dft", "energy_above_hull_meV_per_atom": 0, "magnetic_order": "antiferromagnetic"}, "notes_on_the_results": {"notes": ["The gap of these bands, 0.79 eV, is well under HSE06's, 1.90, so their edges may be other states than the real ones, or have other shapes.", "The magnetic cell is twice as large as the crystal's primitive cell. That folds the bands, so the next band can be the same one, brought from another wavevector."], "on_the_method": {"known_error": "We have no test on magnets or on bands as narrow as its electrons' and holes', whose masses depend strongly on the functional, and whose real carriers often hop as small polarons."}}, "run_times": {"this_property": ["r²SCAN+rVV10 single point with band energies, 6 runs (18 atoms, 192 k-points, spin-polarised): from 1.7 min (bands at 1 k-point) to 4.7 min (bands at 287 k-points) on 16 vCPUs, summing to 16 min.", "BoltzTraP2, band interpolation and Boltzmann transport (18 atoms, 12 bands, 559 irreducible k-points): 7 s on 4 vCPUs (AMD EPYC).", "Together these used 4.4 vCPU-hours."]}}